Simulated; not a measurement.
{"formula": "In2NpBr6", "space_group": "P2_1/c", "property": "magnetic ground state among collinear orders", "method": {"name": "r²SCAN+U (U = 1 eV on Np)", "program": "dft", "known_error": "Our tests don't give its error for the magnetic order of a compound of Np or Pu, and it can choose the wrong order, or give one to a crystal that really has none."}, "notes": ["The moments are spins alone, and a site's is that within a sphere whose radius is about 0.4 of its atom's shortest bond.", "A label such as Br1 counts that element's sites, in the structure's order.", "The values with spin–orbit coupling rest on a further run, with no atom moved and the spins started along c. All the others leave it out. A small change in an actinide's spin doesn't show that the coupling matters little.", "The moments on neptunium are the spins alone, without the orbital moment, which opposes the spin and is usually as large or larger. The real moments on neptunium, and their order, may be quite different, or they may vanish."], "caution": "Some of these results are doubtful; see the notes after them.", "structure": {"cell": {"a": 7.472, "b": 8.462, "c": 12.601, "beta": 123.89}, "sites": [["In", "4e", 0.2851, 0.0988, 0.7618], ["Np", "2a", 0, 0, 0], ["Br", "4e", 0.1479, 0.0299, 0.2556], ["Br", "4e", 0.2278, 0.7209, 0.0546], ["Br", "4e", 0.3547, 0.1692, 0.0428]], "relaxed_in": "r²SCAN+U (U = 1 eV on Np)", "starting_structure": "a calculated one from the Open Quantum Materials Database"}, "values": {"magnetic_order": "ferromagnetic", "kind_of_order_is_decided_in_this_method": false, "net_moment_μB_per_formula_unit": 3.0, "magnetisation_T": 0.11, "site_moments_μB": {"Np": 3.0, "Br1": -0.03, "Br2": -0.03}, "with_spin_orbit": {"sizes_of_spin_moments_μB": {"Np": 2.85}, "net_spin_moment_μB_per_formula_unit": 2.88}, "without_it_on_the_same_k_points": {"sizes_of_spin_moments_μB": {"Np": 3.0}, "net_spin_moment_μB_per_formula_unit": 3.0}, "list_of_orders": [{"order": "parallel spins", "energy_meV_per_magnetic_atom": 0}, {"order": "spins opposed in all of the Np–Np pairs at 7.47 Å and all at 7.59 Å", "energy_meV_per_magnetic_atom": 0.1}, {"order": "spins opposed in all of the Np–Np pairs at 7.47 Å and none at 7.59 Å", "energy_meV_per_magnetic_atom": 0.2}, {"order": "spins opposed in none of the Np–Np pairs at 7.47 Å and half at 7.59 Å", "energy_meV_per_magnetic_atom": 0.3}]}, "ground_state": {"method": "r²SCAN+U", "program": "dft", "energy_above_hull_meV_per_atom": 97}, "notes_on_the_results": {"notes": ["By their coarse meshes of k-points, the list's energies can be several meV off.", "The magnetic order is undecided, since the lowest states are too close to rank with confidence. One of them has opposed spins and no net moment, and the values are for another. The spins lie 7.5 Å or more apart and hardly couple, so they would be paramagnetic at all but the lowest temperatures.", "This is the lowest state found from seven collinear starts. The list's distances and energies, per Np, are from rougher runs with fewer k-points, on the structure relaxed from parallel spins. With the full k-points, and relaxed only where that promised a gain, the best other state lies 0.2 meV per Np higher. The gap depends on the order: in r²SCAN+U and on the same k-points, another state, with opposed spins and no net moment, has a gap that is 0.07 eV wider. The list leaves out further states, from +0.4 up.", "The electrons with a U may settle in several states, and this is the lowest that a search found in this cell."]}}